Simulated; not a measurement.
{"formula": "Ir3Te2Se4", "space_group": "C2/m", "property": "Mössbauer parameters", "of": {"nucleus": "193Ir"}, "method": {"name": "r²SCAN", "program": "dft", "known_error": "These runs use's own PAW data, which differ from the ground state's."}, "notes": ["Spin–orbit coupling is left out, which can move the gradients at and beside Ir and Te. In our tests it moved some heavy elements' by next to nothing, and Bi's in Bi₂Se₃ by over half.", "Where the asymmetry is near 1, the signs and Vzz's axis say little."], "values": {"sites": {"Ir1": {"isomer_shift_mm_per_s": -0.59, "quadrupole_splitting_mm_per_s": -1.38, "Vzz_1e21_V_per_m2": -7.98, "asymmetry": 0.88, "Vzz_axis": "along b"}, "Ir2": {"isomer_shift_mm_per_s": -0.66, "quadrupole_splitting_mm_per_s": -1.47, "Vzz_1e21_V_per_m2": -8.99, "asymmetry": 0.62, "Vzz_axis": "along b"}}, "mean_isomer_shift_mm_per_s": -0.64}, "structure": {"cell": {"a": 19.025, "b": 3.852, "c": 5.27, "beta": 92.65}, "sites": [["Ir", "2a", 0, 0, 0], ["Ir", "4i", 0.3367, 0, 0.5147], ["Te", "4i", 0.4529, 0, 0.2819], ["Se", "4i", 0.1234, 0, 0.2109], ["Se", "4i", 0.2203, 0, 0.7255]], "relaxed_in": "r²SCAN", "starting_structure": "a calculated one from the Open Quantum Materials Database"}, "ground_state": {"method": "r²SCAN", "program": "dft", "energy_above_hull_meV_per_atom": 25, "magnetic_order": "none"}, "notes_on_the_results": {"notes": ["The parameters are for atoms at rest. Velocities are for the γ ray of 73 keV. The splitting has the sign of eQVzz, for the ground level's tabulated quadrupole moment Q of +751 mb (Stone, IAEA, INDC(NDS)-0833, 2021). A site's number counts its element's sites in the structure's order.", "By Löwdin's projections in the DFT code, Ir1's d orbitals hold 8.07 electrons, and dxy + dx²−y² − (dxz + dyz)/2 − dz² is −0.06, with z along the axis of Vzz; Ir2's d orbitals hold 7.96 electrons, and dxy + dx²−y² − (dxz + dyz)/2 − dz² is +0.05, with z along the axis of Vzz. These counts move charge from anions to cations, so they compare only between sites with like neighbours, and to about 0.03 electron. A positive imbalance makes Vzz more positive, but uneven p orbitals, which aren't counted, often outweigh it.", "The isomer shift is against Ir metal, from the density at the nucleus by a straight line that is fitted to the measured shifts of 7 sites. So few sites make the known error itself unsure, and five of them are complex ions, which we calculated in salts of our own choice."]}, "run_times": {"this_property": ["r²SCAN single point with electric field gradients (9 atoms, 2,160 k-points): 73 s on 16 vCPUs (Intel Xeon).", "r²SCAN single point with electric field gradients on a coarser k-mesh as a check (9 atoms, 1,080 k-points): 2.4 min on 4 vCPUs (Intel Xeon).", "r²SCAN single point (9 atoms, 480 k-points): 9 s on 16 vCPUs (AMD EPYC).", "Together these used 32 vCPU-minutes."]}}